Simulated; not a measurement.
{"reaction": "Ni(OAc)2 → Ni(OAc) + OAc", "what": "Loss of OAc from bis(acetato)nickel as a radical, in the gas", "ligands": {"OAc": "acetato"}, "about": "Each species is calculated as one uncharged molecule in vacuum, in its lowest form found, whatever its form in a real solid, liquid or vapour. Molecules are chosen to fill series, and some have never been made.", "series": ["Loss of OAc from M(OAc)2 as a radical, in the gas", "Loss of X from NiX2 as a radical, in the gas"], "method": {"program": "The DFT code, in Gaussian basis sets, with all electrons and scalar relativity (X2C).", "structures": "Shapes, conformers and spins were searched with the learned potential OrbMol-v2. The lowest few of each spin were then relaxed in PBE0-D3(BJ), which also gave the harmonic vibrations. That used x2c-TZVPPall on C and H, and the energies' basis on other atoms.", "energies": "Single points on those structures, each with a search for lower electronic states, in x2c-TZVPPall (quadruple zeta from K on) with added diffuse functions, and with no counterpoise correction. Open shells are unrestricted, and so is a singlet where that lowers it. Each species has the spin that is lowest in ωB97M-V, which is the main method. ωB97M(2) is a double hybrid. Its second-order term can fail badly for a partly filled d shell, above all in the first row.", "CCSD(T)": "On restricted Hartree–Fock orbitals, in x2c-TZVPPall, plus MP2's change on going to x2c-QZVPPall with added diffuse functions. Hf to Hg instead have cc-pwCVTZ-PP and cc-pwCVQZ-PP, with core potentials. The valence is correlated, with any shells just under it, and the rest is frozen. It isn't extrapolated to a complete basis. Where CCSD(T)'s reference wasn't Hartree–Fock's lowest determinant, both runs of MP2 kept that reference, by maximum overlap. ", "thermal_terms": "An ideal gas at 1 bar, of rigid rotors with PBE0-D3(BJ)'s unscaled harmonic vibrations. The entropy of modes under about 100 cm⁻¹ is damped by Grimme's formula. Only one conformer counts, so entropies and free energies of floppy molecules are rough. All the methods share these terms, and the spin–orbit shift.", "charges_and_bond_orders": "Intrinsic charges and spin populations come from the DFT code's own form of intrinsic atomic orbitals, and bond orders are Wiberg–Mayer indices in similar orbitals.", "spin_orbit_coupling": "Only degenerate radicals' first-order lowering is counted, from their PBE0 orbitals, or for a free atom from the DFT code's built-in PBE atom."}, "check_against_measurements": "This reaction counts as unchecked, as the check had too few cases like it. On 30 measured transition metals' bond enthalpies (nearly all to F, Cl or methyl, and none of them to Zr or Hf), ωB97M-V is off by a mean of 18 kJ/mol (4.8%), and passes the marks that were set beforehand.", "check_of_the_search": "Of 139 random reactions that were searched again, with 2.5 times the effort and other random starts, 0 of 263 species and 2 of 32 saddles came out over 4 kJ/mol lower. The largest fall in a barrier was 41 kJ/mol (13%). The reaction enthalpies moved by a mean of 0.1 kJ/mol (0.04%). That leaves out 1 whose repeat hadn't ended.", "doubts": ["Some of these results are doubtful; see the notes after them."], "products_less_reactants": {"enthalpy_at_298_K_kJ_per_mol": {"ωB97M-V": 412.4, "PBE0-D3(BJ)": 398.4, "r²SCAN-D4": 405.8, "ωB97M(2)": 388.1, "CCSD(T)": 425.6}, "agreement": "The 5 values agree on its sign. They span 38 kJ/mol, or 9% of ωB97M-V's.", "its_parts_kJ_per_mol": {"ωB97M-V electronic energy": 423.3, "spin–orbit shift": 0.0, "PBE0-D3(BJ) zero-point energy": -11.4, "heating to 298 K": 0.5}, "PBE0-D3(BJ)_entropy_at_298_K_J_per_mol_K": 170, "ωB97M-V_Gibbs_energy_at_1_bar_kJ_per_mol": {"298 K": 362, "500 K": 325, "700 K": 289}, "D3(BJ)_dispersion's_part_of_PBE0's_value_kJ_per_mol": 5.6}, "the_broken_bond_in_PBE0-D3(BJ)": {"ligand": "OAc", "binds": "by 2 of its 2 possible donor atoms", "distances_Å": {"Ni–O": [1.968, 2.002]}, "sum_of_those_bonds'_orders": 0.6, "ligand's_intrinsic_charge_e": -0.64, "ligand's_Bader_charge_e": -0.64, "electronic_energy_to_part_the_unrelaxed_fragments_kJ_per_mol": 420, "their_relaxation_afterwards_kJ_per_mol": {"the rest": -1, "the ligand": -9}}, "ceilings_on_the_rate": {"method": "A rough ceiling, as no path was searched: the equilibrium constant, times the rate at which the two products would rejoin if every collision of hard spheres 5 Å across did so, and at most kT/h. A barrier to rejoining, a change of spin or the need to line up makes the real rate lower, perhaps by powers of ten. It's the forward rate alone, in the high-pressure limit, so a small molecule at a reactor's pressure can be far slower, and a surface far faster. The rates aren't checked against measurements, and an error of 10 kJ/mol changes one 8-fold at 300 °C. The methods share their entropies, whose error can be tenfold too, and isn't in the spread.", "200 °C": {"log10_of_the_rate_per_s": {"ωB97M-V": -26.6, "PBE0-D3(BJ)": -25.1, "r²SCAN-D4": -25.9, "ωB97M(2)": -24.0, "CCSD(T)": -28.1}, "spread_across_methods_in_powers_of_ten": 4.1, "in_ωB97M-V": {"set_by": "the products' parting", "ΔH_kJ_per_mol": 411, "log10_of_the_prefactor_of_exp(−ΔH/RT)_per_s": 18.7}}, "300 °C": {"log10_of_the_rate_per_s": {"ωB97M-V": -18.7, "PBE0-D3(BJ)": -17.4, "r²SCAN-D4": -18.1, "ωB97M(2)": -16.5, "CCSD(T)": -19.9}, "spread_across_methods_in_powers_of_ten": 3.4, "in_ωB97M-V": {"set_by": "the products' parting", "ΔH_kJ_per_mol": 410, "log10_of_the_prefactor_of_exp(−ΔH/RT)_per_s": 18.6}}, "400 °C": {"log10_of_the_rate_per_s": {"ωB97M-V": -13.1, "PBE0-D3(BJ)": -12.0, "r²SCAN-D4": -12.6, "ωB97M(2)": -11.2, "CCSD(T)": -14.1}, "spread_across_methods_in_powers_of_ten": 2.9, "in_ωB97M-V": {"set_by": "the products' parting", "ΔH_kJ_per_mol": 408, "log10_of_the_prefactor_of_exp(−ΔH/RT)_per_s": 18.6}}}, "species": [{"species": "Ni(OAc)2", "name": "bis(acetato)nickel", "formula": "C4H6NiO4", "spin": "triplet", "⟨S²⟩_in_ωB97M-V": 2.004, "spins_tried": ["singlet", "triplet"], "electronic_energies_of_other_low_spins_over_this_one_kJ_per_mol": {"broken-symmetry singlet (a mixture of spins, with ⟨S²⟩ = 0.38 in ωB97M-V)": {"ωB97M-V": 2.0, "PBE0-D3(BJ)": 3.2, "r²SCAN-D4": -6.3, "ωB97M(2)": -27.5}}, "starts_relaxed": {"by the learned potential": 66, "by DFT, until clearly higher": 3}, "in_PBE0-D3(BJ)": {"bonds_to_the_centre": [{"ligand": "OAc", "count": 2, "binds": "by 2 of its 2 possible donor atoms", "distances_Å": {"Ni–O": [1.968, 2.002]}, "sum_of_those_bonds'_orders": 0.6, "ligand's_intrinsic_charge_e": -0.64}], "angles_degrees": {"O–Ni–O": [66, 116, 123, 165]}, "centre's_charge_e": {"intrinsic": 1.28, "Bader": 1.28}, "centre's_intrinsic_spin_population": 1.71, "dipole_moment_D": 0.03, "highest_filled_level_eV": -7.87, "orbital_gap_eV": 5.52, "zero_point_energy_kJ_per_mol": 270.4, "entropy_at_298_K_J_per_mol_K": 440, "strongest_harmonic_infrared_bands_[cm⁻¹,km/mol]": [[437, 91], [719, 188], [1447, 138], [1527, 607], [1579, 500]], "atoms_Å": "Ni 0.000 0.000 0.000; O -0.373 -1.037 1.671; C -1.554 -1.182 1.248; C -2.590 -1.874 2.063; O -1.840 -0.691 0.111; H -3.331 -2.341 1.418; H -2.128 -2.602 2.726; H -3.095 -1.124 2.676; O 1.822 0.480 -0.569; C 1.589 1.675 -0.199; C 2.651 2.715 -0.271; O 0.440 1.937 0.254; H 3.252 2.650 0.640; H 3.307 2.528 -1.119; H 2.211 3.707 -0.324"}}, {"species": "Ni(OAc)", "name": "(acetato)nickel", "formula": "C2H3NiO2", "spin": "doublet", "⟨S²⟩_in_ωB97M-V": 0.787, "spins_tried": ["doublet", "quartet"], "starts_relaxed": {"by the learned potential": 30, "by DFT, until clearly higher": 10}, "in_PBE0-D3(BJ)": {"bonds_to_the_centre": [{"ligand": "OAc", "count": 1, "binds": "by 2 of its 2 possible donor atoms", "distances_Å": {"Ni–O": [1.976, 1.976]}, "sum_of_those_bonds'_orders": 0.64, "ligand's_intrinsic_charge_e": -0.64}], "angles_degrees": {"O–Ni–O": [67]}, "centre's_charge_e": {"intrinsic": 0.64, "Bader": 0.67}, "centre's_intrinsic_spin_population": 0.91, "dipole_moment_D": 1.52, "highest_filled_level_eV": -5.57, "orbital_gap_eV": 3.33, "zero_point_energy_kJ_per_mol": 134.1, "entropy_at_298_K_J_per_mol_K": 325, "strongest_harmonic_infrared_bands_[cm⁻¹,km/mol]": [[708, 47], [1451, 68], [1465, 45], [1509, 199], [1575, 311]], "atoms_Å": "Ni 0.000 0.000 0.000; O 0.094 0.457 -1.920; C 1.328 0.187 -1.848; C 2.205 0.342 -3.049; O 1.819 -0.194 -0.746; H 3.030 -0.366 -3.010; H 1.627 0.220 -3.962; H 2.623 1.351 -3.040"}}, {"species": "OAc", "name": "the neutral radical of the acetato ligand", "formula": "C2H3O2", "smiles": "CC([O])=O", "spin": "doublet", "⟨S²⟩_in_ωB97M-V": 0.757}], "notes_on_the_results": {"doubts": ["The methods disagree on the spin of Ni(OAc)2: the broken-symmetry singlet (a mixture of spins, with ⟨S²⟩ = 0.38 in ωB97M-V) is lower in r²SCAN-D4 and ωB97M(2). Every value is for the triplet.", "CCSD(T) is unsure for Ni(OAc), whose T1 diagnostic is 0.041.", "The DFT code warned of OAc in CCSD(T) (other roots, reference not lowest), so that method's value is less sure."]}, "run_times": ["search over shapes, conformers and spins, with the learned potential OrbMol-v2, 3 runs (7 to 15 atoms): 19 to 117 s each on 4 vCPUs (AMD EPYC).", "PBE0-D3(BJ) relaxations and vibrations, in the DFT code (15 atoms): 1,318 s on 8 vCPUs (Intel Xeon).", "single points in four functionals, with PBE0's charges and bond orders, in the DFT code, 2 runs (15 atoms): 450 to 562 s each on 8 vCPUs (AMD EPYC).", "PBE0-D3(BJ) relaxations and vibrations, in the DFT code, 2 runs (7 to 8 atoms): 73 to 1,353 s each on 4 vCPUs (AMD EPYC).", "single points in four functionals, with PBE0's charges and bond orders, in the DFT code, 2 runs (7 to 8 atoms): 21 to 261 s each on 4 vCPUs (AMD EPYC).", "CCSD(T) in a triple-zeta basis, and MP2 in a quadruple-zeta one, in the DFT code, in which at least one calculation stopped for want of memory (15 atoms): 532 s on 16 vCPUs (AMD EPYC).", "CCSD(T) in a triple-zeta basis, and MP2 in a quadruple-zeta one, in the DFT code (15 atoms): 3,786 s on 32 vCPUs (AMD EPYC).", "CCSD(T) in a triple-zeta basis, and MP2 in a quadruple-zeta one, in the DFT code, 3 runs (7 to 8 atoms): 58 to 620 s each on 8 vCPUs (AMD EPYC, Intel Xeon).", "PBE0-D3(BJ) single points of the two unrelaxed fragments, in the DFT code (8 atoms): 22 s on 4 vCPUs (AMD EPYC)."]}